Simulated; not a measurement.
{"formula": "Ca8As5Se", "space_group": "I-4", "property": "optical response and colour of a metal", "method": {"name": "r²SCAN+rVV10", "program": "dft", "known_error": "In our tests on 21 metals, its reflectance near 633 nm missed the measured one by 4 percentage points in the median, but by 19 to 28 in copper, TiN and AuAl₂, and in an earlier test by 38 in VN."}, "notes": ["The spectrum is that of independent particles, without local fields or spin–orbit coupling. The free electrons' damping isn't calculated, but taken as 0.1 eV. The transitions between bands are smeared by 0.1 eV, and their lifetimes, which would smooth peaks and dips, are left out.", "A reflectance is a flat surface's at normal incidence, and the colour is that of its mirror reflection in daylight. They and ε are means over polarisations. The film is free-standing and has that mean ε, and the sunlight is AM1.5G. The sphere is far smaller than the wavelength, and a value for a range is a mean over photon energy.", "The lowest plasmon is taken as the first energy at which ε₁ rises through zero with an ε₂ under 2, or under 5 if that zero is sharp. The strongest peak of energy loss can lie far higher. Over 8 eV ε₁ often grazes zero, so the plasmon can be many eV wide, and another zero could have counted. Its energy hasn't been tested against measurement."], "structure": {"cell": {"a": 8.874, "c": 8.886}, "sites": [["Ca", "8g", 0.0688, 0.1781, 0.3043], ["Ca", "8g", 0.0723, 0.3187, 0.9402], ["As", "2a", 0, 0, 0], ["As", "8g", 0.1282, 0.2511, 0.6219], ["Se", "2c", 0, 0.5, 0.25]], "relaxed_in": "r²SCAN+rVV10", "starting_structure": "a calculated one from the Alexandria database"}, "values": {"unscreened_plasma_energy_of_free_electrons_eV": 1.66, "polarisation_of_plasmon_and_onset": "none, as they are those of the mean ε", "lowest_plasmon_eV": 14.27, "interband_onset_eV": null, "reflectance_percent": {"450 nm": 36, "550 nm": 27, "633 nm": 22, "650 nm": 21}, "permittivity_at_633_nm": {"ε1": 7.6, "ε2": 0.15}, "interband_ε2": {"0.5 eV": 19, "0.75 eV": 5.3, "1 eV": 3.8, "1.25 eV": 1.6, "1.5 eV": 0.53, "2 eV": 0.1, "3 eV": 11, "5 eV": 8.8}, "colour_CIELAB": {"L*": 59, "a*": -3, "b*": -13, "C*": 13}, "sunlight_absorbed_by_an_opaque_piece_percent": 74, "daylight_through_a_10_nm_film_percent": 76, "width_of_hyperbolic_range_eV": 0.0, "absorption_of_a_small_sphere_in_water_um2_per_um3": {"400 to 700 nm": 3.8, "700 to 1350 nm": 5.1}, "mean_interband_ε2_from_800_to_2500_nm": 4.7}, "ground_state": {"method": "r²SCAN+rVV10", "program": "dft", "energy_above_hull_meV_per_atom": 16, "magnetic_order": "none"}, "notes_on_the_results": {"notes": ["The mean ε₁ first rises through zero at 0.88 eV, but with an ε₂ of 4.8 that is too damped to count as a plasmon. With such a loss a zero counts only if its width is under a fifth of its energy, and this one's width is 0.70 eV. The lowest zero that is sharp, or has little loss, is the plasmon at 14.27 eV.", "Up to 8 eV, the mean ε₂ of the transitions between bands has local peaks of 11 at 3.1 eV and 8.9 at 5.1 eV. It is already over 1 at 0.3 eV, the lowest energy that is looked at, so no onset is given. But it falls under 1 higher up. Counting only energies below 5 eV, it stays there longest from 1.37 eV, and that stretch ends at 2.43 eV. A clear window, in which it stays under 1 just above the plasmon, is looked for only where the plasmon lies under 5 eV.", "Between 0.5 and 5 eV, a small sphere of it in water absorbs with its most prominent peak at 0.78 eV, where its cross-section for each volume is 14 μm² per μm³ and ε is −2.3 + 5.7i for the polarisation that absorbs most. By 5 eV that cross-section has risen further, to 39. The sphere's plasmon needs ε₁ near −3.5 and a small ε₂.", "From 5.63 eV to 5.80 eV, ε₁ is negative for one polarisation and positive for another, and that is the widest of several such stretches. But to count as hyperbolic it has to be larger in size than ε₂ in both, and no such range is 0.05 eV wide. Within that stretch it comes nearest at 5.72 eV, where ε is −0.41 + 8.2i across c and 0.43 + 8.3i along c.", "The remaining notes are on the crystal's structure and ground state.", "The ground state's Fermi level lies about 0.5 eV below a gap of about 1.9 eV, with 1 hole between them for every 14 atoms."]}, "run_times": {"this_property": ["r²SCAN+rVV10 single point with independent-particle optics (14 atoms, 192 k-points, 48-point k-mesh for the optics, 223 bands, k·p interpolation between the k-points): 48 s on 16 vCPUs (AMD EPYC)."]}}